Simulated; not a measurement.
{"formula": "Zr3Pd12Al", "space_group": "P4/mmm", "property": "orbital make-up of the electronic states", "method": {"name": "r²SCAN, with Löwdin's projections of the states", "program": "our DFT code", "known_error": "In our tests on 61 crystals, our DFT code and VASP agreed within 0.05 eV on a centre and 1 point on a share nine times in ten, but another choice of orbitals often changes a share by 10 to 60% of itself, and typically moves a centre by 0.1 eV, or by 0.3 for an early metal's d and 0.7 for a metal's p."}, "notes": ["Our DFT code projects the states on free atoms' orbitals, made orthogonal by Löwdin's method, and our own script averages over energy, so counts and shares are approximate.", "A shell's centre is the mean energy of the middle 80% of its filled states, over all its element's atoms, and its marks are the means around their 10% and 90% points. Its count includes its share of the bonds, so a formally empty shell has one too.", "Energies are from the Fermi level, and states are counted down to −12 eV, or −17 for Zr 4d and Al 3p. A shell may have gaps between its marks, so its centre is a mean and needn't be a level. Weight in a distant band can pull a mark far out, and the centre too.", "Densities of states are of both spins, and are converged to about 5%, except beside narrow peaks and in dips. Those at the Fermi level are averaged over about 0.1 eV, so beside a steep edge they take in its tail."], "caution": "Some of these results are doubtful; see the notes after them.", "structure": {"cell": {"a": 3.978, "c": 15.786}, "sites": [["Zr", "1a", 0, 0, 0], ["Zr", "2g", 0, 0, 0.2576], ["Pd", "1c", 0.5, 0.5, 0], ["Pd", "1d", 0.5, 0.5, 0.5], ["Pd", "2h", 0.5, 0.5, 0.2529], ["Pd", "4i", 0, 0.5, 0.1264], ["Pd", "4i", 0, 0.5, 0.3802], ["Al", "1b", 0, 0, 0.5]], "relaxed_in": "r²SCAN", "starting_structure": "a calculated one from the Alexandria database"}, "values": {"filled_shells": {"Zr 4d": {"electrons_per_atom": 2.8, "centre_eV": -3.34, "lower_mark_eV": -5.4, "upper_mark_eV": -0.9}, "Pd 4d": {"electrons_per_atom": 9.3, "centre_eV": -3.29, "lower_mark_eV": -5.1, "upper_mark_eV": -1.4}, "Al 3p": {"electrons_per_atom": 1.9, "centre_eV": -4.08, "lower_mark_eV": -5.9, "upper_mark_eV": -1.3}}, "states_at_the_fermi_level_per_eV_per_atom": 0.12, "mean_states_per_eV_per_atom_in_ranges_from_the_fermi_level": {"−1.5 to 0 eV": 0.7, "−0.3 to 0 eV": 0.15, "0 to 0.3 eV": 0.099, "0 to 1.5 eV": 0.57}, "shares_at_the_fermi_level_percent": {"Zr 4d": 27, "Pd 4d": 21, "Al 3p": 10, "the rest": 42}, "states_at_the_fermi_level_per_eV_per_atom_of_its_element": {"Zr 4d": 0.18, "Pd 4d": 0.034, "Al 3p": 0.19}}, "ground_state": {"method": "r²SCAN", "program": "our DFT code", "energy_above_hull_meV_per_atom": 0, "magnetic_order": "none"}, "notes_on_the_results": {"notes": ["Within 1.5 eV of the Fermi level the density of states, per eV and atom and averaged over about 0.1 eV, is highest (1.85) at +1.30 eV. Within 1.5 eV of the Fermi level it is lowest (0.077) at +0.50 eV.", "The rest of the states lies in shells that aren't named, such as most elements' outer s, or in no orbital, as between the atoms. At the Fermi level it is so large that the named shells are a poor description. Most metals' empty p shells aren't projected on, so their neighbours' counts and shares take in part of that weight."]}, "run_times": {"this_property": ["Our DFT code, r²SCAN single point with density of states (16 atoms, 243 k-points, 1,445-point k-mesh for the density of states): 33 s on 16 vCPUs (AMD EPYC)."]}}